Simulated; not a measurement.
{"material": "amorphous SiO₂/largely crystalline HfO₂ with an oxide layer of 50% Al and 50% Mg", "family": "dipole layers between amorphous silica and largely crystalline hafnia", "design": {"dopant": "Al", "codopant": "Mg", "share": 50}, "added_cations_1e14_per_cm2": {"Al": 3.63, "Mg": 3.63}, "method": "Learned potentials made this structure. NEP89 quenched the two films, and PET-MAD relaxed them, and then, with every mass set to 25 u, melted the middle of the stack at 5000 K, held it at 3200 K for 4.5 ps, cooled it to 1400 K in 9 ps and then to 100 K, and relaxed it. r²SCAN at 500 eV (PAW, Γ point, dipole correction) then relaxed it for up to 12 steps, towards 0.12 eV/Å. Atoms tagged 0 stayed where the potentials put them, and those tagged 2 moved as one body. The undoped stacks' and crystalline oxides' values were calculated beforehand in the DFT code, with the same PAW files. A threshold shift is the vacuum step of a blank, which is the same stack with a layer of HfO₂, less this stack's.", "check_against_measurements": "This method missed its check: for six elements, differences between mean shifts were 0.32 V off, where 0.25 was allowed and predicting no change gives 0.44. That supports a large change's direction, and not its size. The other quantities are unchecked. Measured with Al alone, in other stacks: +40 mV for each 10¹⁴/cm² (Suarez-Segovia et al., IEEE Electron Device Letters), and +0.12 V for 0.56 nm of its oxide (Zheng et al., IEEE Transactions on Electron Devices, 2022).", "limits": "There is no silicon channel, gate metal or fixed charge, and the layer was put at the interface by hand. The potentials have no explicit long-range electrostatics. PET-MAD's energies favour large dipoles more than r²SCAN's do, so it probably exaggerates differences between layers. The slab's free faces can set its gap. The melt's height is fixed by an assumed volume for each oxide, which the added thickness mostly repeats.", "note": "This is one small glass. Its step scatters from glass to glass by 0.6 to 1.2 V, depending on the layer, so only the mean of many is a prediction. A state's shares are as the DFT code divides it among the atoms, and another division would give other shares.", "zero_of_the_shifts": "The blank only adds HfO₂ to HfO₂, which should shift nothing, yet its vacuum step lies 0.26 ± 0.05 V from that of the stack with no layer, for an unknown cause. So the zero of these shifts is unsure by about that much, and those from the blank were mostly more negative than the measured ones.", "threshold_shift_of_all_cells_V": {"mean": -0.264, "standard_error": 0.083, "cells": 128, "mean_from_the_stack_with_no_layer": 0.0}, "r2SCAN": {"vacuum_step_hafnia_less_silica_eV": -2.287, "slab_gap_eV": 3.858, "highest_filled_state_shares": {"O": 0.94, "Si": 0.02, "Hf": 0.03, "Mg": 0.01, "Al": 0.01}, "lowest_empty_state_shares": {"O": 0.4, "Si": 0.0, "Hf": 0.6, "Mg": 0.0, "Al": 0.0}, "threshold_shift_V": 0.284, "largest_force_left_eV_per_angstrom": 0.104, "dopants": {"Al": {"effective_coordination_number": 4.29, "oxygen_bond_angstrom": 1.81, "share_of_its_oxygens_on_Si": 0.61, "share_of_its_oxygens_on_Hf": 0.39}, "Mg": {"effective_coordination_number": 4.39, "oxygen_bond_angstrom": 2.081, "share_of_its_oxygens_on_Si": 0.62, "share_of_its_oxygens_on_Hf": 0.5}}, "Si_O_Si_bridges": 39, "oxygens_on_one_Si": 18, "O_O_bonds": 0}, "structure_from_the_learned_potentials": {"cell_angstrom": [10.5, 10.5, 29.0], "elements": "O O Si O Si Si Si O O O O Si O O O O O O O Si O Si O Si O Si Si O O Si O Si O O O O O Si O O Si O Si Si O O Si O O O O Si Si O O O Si O Si O O O O O O O O Si O Si Si O Hf O O Hf O Hf O O Hf O Hf O O O O O Hf Hf O O Hf O O O O Hf O O Hf O O O O O O O Hf Hf O O O O Hf O Hf O Hf Hf O O Hf Hf Hf O O Hf O O Hf O Hf O O O O Hf O Hf O O O O Mg Mg O O O O O O O O O Al Mg O Al Al Al Mg", "tags": "011100011011011010010101011011011011110001000101111110110001100010011101221111111222212112211211212112111122122121222221122211212222211122112121111111111111111111", "positions_angstrom": [[1.367, 3.552, 9.219], [0.327, 2.277, 11.327], [6.794, 5.031, 9.832], [1.202, 5.378, 16.188], [2.68, 0.043, 7.424], [1.785, 3.06, 7.722], [7.221, 2.867, 6.107], [4.233, 8.289, 15.679], [8.956, 9.473, 11.292], [1.906, 1.447, 7.656], [6.467, 10.24, 11.669], [4.54, 6.874, 14.958], [5.672, 4.278, 8.811], [3.077, 6.73, 17.956], [3.127, 6.165, 14.556], [3.459, 10.0, 8.77], [5.284, 5.744, 15.967], [0.466, 3.497, 6.797], [2.461, 7.602, 8.749], [2.653, 10.211, 11.344], [6.526, 1.433, 5.706], [10.05, 6.975, 12.93], [8.234, 2.994, 7.46], [7.731, 10.425, 10.586], [9.153, 5.465, 6.73], [1.626, 6.418, 14.995], [5.268, 0.591, 12.46], [6.089, 9.77, 6.94], [5.103, 2.143, 12.04], [5.585, 1.278, 15.359], [8.081, 5.749, 9.048], [0.071, 9.041, 11.065], [1.159, 9.878, 11.946], [5.876, 3.805, 6.32], [3.149, 0.352, 15.272], [0.214, 7.51, 11.531], [4.373, 4.566, 12.859], [1.67, 2.555, 10.543], [10.291, 7.312, 8.043], [7.688, 7.738, 7.518], [4.943, 3.433, 7.631], [8.272, 1.4, 10.671], [8.811, 6.591, 7.85], [9.366, 3.856, 6.577], [3.839, 0.305, 6.276], [3.356, 8.776, 10.836], [5.399, 0.698, 6.672], [2.414, 1.062, 10.454], [6.875, 4.804, 13.407], [2.836, 3.449, 11.198], [0.575, 6.049, 13.799], [8.144, 4.614, 12.418], [3.827, 3.164, 12.424], [5.242, 8.067, 8.73], [5.976, 6.006, 10.842], [9.106, 3.489, 13.012], [3.756, 8.474, 9.301], [8.5, 3.417, 5.188], [6.584, 8.789, 8.108], [4.484, 2.453, 15.554], [7.637, 4.113, 10.933], [1.533, 9.385, 7.127], [3.312, 3.668, 7.42], [7.314, 9.8, 9.156], [5.759, 0.419, 13.995], [0.505, 9.265, 9.52], [5.182, 1.82, 7.863], [8.396, 1.217, 14.941], [2.906, 2.399, 13.524], [2.926, 1.935, 15.073], [1.046, 8.33, 8.306], [3.788, 10.482, 12.457], [8.443, 9.669, 22.278], [4.945, 0.604, 23.805], [6.661, 4.561, 18.042], [1.291, 10.485, 18.318], [8.462, 7.712, 16.336], [4.927, 5.74, 18.062], [8.116, 1.841, 19.123], [4.84, 9.504, 20.065], [1.508, 5.435, 18.314], [10.191, 5.537, 21.996], [1.439, 4.418, 22.282], [3.193, 0.281, 21.993], [3.192, 5.528, 21.987], [9.857, 9.355, 18.236], [10.193, 0.286, 21.985], [4.916, 6.962, 19.772], [10.431, 3.681, 15.934], [6.693, 7.004, 23.378], [1.441, 0.603, 23.806], [1.462, 7.944, 15.474], [4.766, 0.196, 18.419], [1.439, 3.045, 23.756], [1.448, 3.949, 20.035], [8.633, 4.756, 16.055], [4.938, 3.046, 23.76], [8.284, 6.203, 17.484], [3.191, 3.002, 21.8], [8.488, 9.451, 20.283], [6.757, 3.274, 19.599], [8.44, 5.857, 23.812], [8.273, 6.984, 19.562], [0.057, 3.783, 17.907], [3.32, 4.258, 18.117], [1.447, 9.333, 20.043], [10.192, 8.26, 21.799], [6.692, 8.258, 21.795], [6.663, 8.195, 19.651], [10.193, 7.007, 23.384], [4.942, 5.855, 23.801], [8.499, 4.204, 20.177], [10.193, 3.01, 21.798], [6.389, 7.288, 17.79], [3.193, 7.002, 23.375], [3.192, 8.254, 21.791], [10.194, 1.753, 23.38], [6.694, 0.285, 21.988], [6.693, 1.751, 23.383], [3.384, 3.016, 19.635], [5.584, 0.227, 16.575], [8.444, 0.603, 23.806], [1.442, 9.668, 22.277], [3.193, 1.751, 23.384], [10.109, 7.912, 19.665], [4.967, 4.275, 20.153], [8.442, 8.298, 23.751], [3.13, 7.988, 19.608], [4.942, 8.296, 23.749], [8.444, 3.045, 23.754], [4.942, 4.413, 22.281], [6.693, 5.533, 21.99], [8.443, 4.42, 22.283], [2.866, 1.3, 18.709], [1.689, 2.655, 15.788], [10.228, 6.49, 18.127], [1.445, 8.297, 23.75], [4.944, 9.667, 22.277], [5.232, 1.92, 19.268], [10.015, 2.967, 19.66], [1.444, 5.856, 23.807], [10.397, 1.1, 19.222], [6.687, 3.006, 21.802], [3.171, 9.372, 17.94], [6.935, 9.001, 16.543], [10.052, 8.809, 15.803], [7.019, 2.149, 15.302], [8.154, 10.159, 15.366], [9.541, 1.931, 15.77], [6.937, 9.861, 18.423], [1.453, 6.793, 19.897], [1.067, 10.071, 16.463], [8.734, 0.976, 13.35], [5.418, 7.092, 13.623], [8.84, 6.07, 12.382], [5.575, 5.737, 12.533], [8.243, 9.54, 13.33], [9.578, 8.246, 13.803], [8.643, 0.108, 18.941], [9.263, 2.066, 11.977], [2.692, 9.256, 15.945], [6.757, 4.318, 15.325]]}, "structure_after_r2SCAN": {"cell_angstrom": [10.5, 10.5, 29.0], "elements": "O O Si O Si Si Si O O O O Si O O O O O O O Si O Si O Si O Si Si O O Si O Si O O O O O Si O O Si O Si Si O O Si O O O O Si Si O O O Si O Si O O O O O O O O Si O Si Si O Hf O O Hf O Hf O O Hf O Hf O O O O O Hf Hf O O Hf O O O O Hf O O Hf O O O O O O O Hf Hf O O O O Hf O Hf O Hf Hf O O Hf Hf Hf O O Hf O O Hf O Hf O O O O Hf O Hf O O O O Mg Mg O O O O O O O O O Al Mg O Al Al Al Mg", "tags": "011100011011011010010101011011011011110001000101111110110001100010011101221111111222212112211211212112111122122121222221122211212222211122112121111111111111111111", "positions_angstrom": [[1.367, 3.552, 9.219], [0.45, 2.398, 11.422], [6.782, 5.052, 9.82], [1.253, 5.584, 16.216], [2.68, 0.043, 7.424], [1.785, 3.06, 7.722], [7.221, 2.867, 6.107], [4.232, 8.452, 15.628], [9.017, 9.513, 11.277], [1.906, 1.447, 7.656], [6.595, 10.347, 11.681], [4.548, 7.041, 14.909], [5.672, 4.278, 8.811], [3.113, 6.937, 17.938], [3.137, 6.312, 14.524], [3.459, 10.0, 8.77], [5.313, 5.941, 15.934], [0.466, 3.497, 6.797], [2.461, 7.602, 8.749], [2.721, 10.264, 11.316], [6.526, 1.433, 5.706], [10.041, 7.052, 12.93], [8.234, 2.994, 7.46], [7.824, 10.469, 10.542], [9.153, 5.465, 6.73], [1.643, 6.584, 14.984], [5.364, 0.689, 12.423], [6.089, 9.77, 6.94], [5.221, 2.244, 12.006], [5.649, 1.437, 15.305], [8.081, 5.749, 9.048], [0.133, 9.092, 11.078], [1.226, 9.948, 11.931], [5.876, 3.805, 6.32], [3.17, 0.523, 15.238], [0.293, 7.577, 11.581], [4.411, 4.652, 12.846], [1.749, 2.609, 10.546], [10.291, 7.312, 8.043], [7.688, 7.738, 7.518], [4.943, 3.433, 7.631], [8.427, 1.427, 10.602], [8.811, 6.591, 7.85], [9.366, 3.856, 6.577], [3.839, 0.305, 6.276], [3.374, 8.795, 10.837], [5.399, 0.698, 6.672], [2.458, 1.106, 10.426], [6.909, 4.948, 13.389], [2.984, 3.501, 11.076], [0.545, 6.14, 13.853], [8.156, 4.692, 12.387], [3.924, 3.249, 12.347], [5.242, 8.067, 8.73], [5.978, 6.057, 10.808], [9.119, 3.575, 12.984], [3.756, 8.474, 9.301], [8.5, 3.417, 5.188], [6.584, 8.789, 8.108], [4.541, 2.613, 15.451], [7.617, 4.144, 10.933], [1.533, 9.385, 7.127], [3.312, 3.668, 7.42], [7.314, 9.8, 9.156], [5.822, 0.531, 13.972], [0.505, 9.265, 9.52], [5.182, 1.82, 7.863], [8.477, 1.38, 14.902], [2.978, 2.461, 13.406], [2.98, 2.1, 14.98], [1.046, 8.33, 8.306], [3.899, 10.555, 12.381], [8.489, 9.868, 22.254], [4.991, 0.803, 23.781], [6.694, 4.774, 18.018], [1.331, 10.685, 18.292], [8.516, 7.896, 16.349], [4.958, 5.965, 18.024], [8.157, 2.042, 19.106], [4.885, 9.726, 20.043], [1.549, 5.627, 18.308], [10.236, 5.736, 21.972], [1.484, 4.616, 22.258], [3.239, 0.48, 21.969], [3.237, 5.727, 21.963], [9.903, 9.543, 18.221], [10.239, 0.485, 21.961], [4.957, 7.175, 19.745], [10.49, 3.876, 15.884], [6.739, 7.203, 23.354], [1.487, 0.802, 23.782], [1.477, 8.127, 15.405], [4.796, 0.404, 18.387], [1.484, 3.244, 23.732], [1.489, 4.157, 20.022], [8.685, 4.946, 16.043], [4.984, 3.245, 23.736], [8.322, 6.387, 17.477], [3.236, 3.201, 21.776], [8.532, 9.666, 20.262], [6.798, 3.482, 19.57], [8.486, 6.055, 23.788], [8.3, 7.2, 19.548], [0.135, 3.93, 17.868], [3.368, 4.459, 18.106], [1.495, 9.543, 20.022], [10.237, 8.458, 21.775], [6.738, 8.457, 21.771], [6.701, 8.406, 19.624], [10.238, 7.206, 23.36], [4.988, 6.054, 23.777], [8.544, 4.405, 20.146], [10.239, 3.209, 21.774], [6.421, 7.502, 17.764], [3.239, 7.2, 23.351], [3.238, 8.453, 21.767], [10.239, 1.952, 23.356], [6.74, 0.484, 21.964], [6.739, 1.95, 23.359], [3.434, 3.216, 19.608], [5.625, 0.419, 16.549], [8.489, 0.802, 23.782], [1.488, 9.867, 22.253], [3.238, 1.95, 23.36], [10.149, 8.108, 19.646], [5.013, 4.472, 20.141], [8.487, 8.497, 23.728], [3.169, 8.194, 19.585], [4.987, 8.495, 23.725], [8.49, 3.244, 23.73], [4.987, 4.612, 22.257], [6.739, 5.732, 21.966], [8.488, 4.619, 22.26], [2.904, 1.497, 18.692], [1.762, 2.896, 15.655], [10.252, 6.651, 18.152], [1.49, 8.496, 23.726], [4.989, 9.866, 22.253], [5.268, 2.139, 19.211], [10.062, 3.163, 19.627], [1.49, 6.054, 23.783], [10.431, 1.291, 19.206], [6.733, 3.205, 21.779], [3.212, 9.566, 17.908], [7.005, 9.203, 16.54], [10.083, 8.994, 15.752], [7.087, 2.298, 15.245], [8.237, 10.33, 15.365], [9.606, 2.125, 15.729], [6.987, 10.071, 18.407], [1.502, 7.002, 19.882], [1.098, 10.246, 16.443], [8.812, 1.085, 13.321], [5.415, 7.221, 13.564], [8.875, 6.138, 12.312], [5.589, 5.844, 12.507], [8.245, 9.672, 13.292], [9.531, 8.327, 13.78], [8.696, 0.311, 18.913], [9.342, 2.157, 11.943], [2.713, 9.433, 15.908], [6.811, 4.5, 15.303]]}, "run_times": ["melt and quench of 2 cells with the learned potential PET-MAD, 64 runs (162 atoms): 2,383 to 5,736 s each on 4 vCPUs (AMD EPYC, Intel Xeon).", "r²SCAN relaxation, 128 runs (162 atoms): 90 to 1,083 s each on 16 vCPUs (AMD EPYC, Intel Xeon).", "HSE06 single point, 4 runs (162 atoms): 473 to 665 s each on 16 vCPUs (AMD EPYC, Intel Xeon)."]}